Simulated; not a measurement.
{"material": "amorphous SiO₂/largely crystalline HfO₂ with an oxide layer of Hg", "family": "dipole layers between amorphous silica and largely crystalline hafnia", "design": {"dopant": "Hg", "codopant": null, "share": 50}, "added_cations_1e14_per_cm2": {"Hg": 7.26}, "method": "Learned potentials made this structure. NEP89 quenched the two films, and PET-MAD relaxed them, and then, with every mass set to 25 u, melted the middle of the stack at 5000 K, held it at 3200 K for 4.5 ps, cooled it to 1400 K in 9 ps and then to 100 K, and relaxed it. r²SCAN at 500 eV (PAW, Γ point, dipole correction) then relaxed it for up to 12 steps, towards 0.12 eV/Å. Atoms tagged 0 stayed where the potentials put them, and those tagged 2 moved as one body. The undoped stacks' and crystalline oxides' values were calculated beforehand in the DFT code, with the same PAW files. A threshold shift is the vacuum step of a blank, which is the same stack with a layer of HfO₂, less this stack's.", "check_against_measurements": "This method missed its check: for six elements, differences between mean shifts were 0.32 V off, where 0.25 was allowed and predicting no change gives 0.44. That supports a large change's direction, and not its size. The other quantities are unchecked. No measured shift was compared for Hg.", "limits": "There is no silicon channel, gate metal or fixed charge, and the layer was put at the interface by hand. The potentials have no explicit long-range electrostatics. PET-MAD's energies favour large dipoles more than r²SCAN's do, so it probably exaggerates differences between layers. The slab's free faces can set its gap. The melt's height is fixed by an assumed volume for each oxide, which the added thickness mostly repeats.", "note": "This is one small glass. Its step scatters from glass to glass by 0.6 to 1.2 V, depending on the layer, so only the mean of many is a prediction. A state's shares are as the DFT code divides it among the atoms, and another division would give other shares.", "zero_of_the_shifts": "The blank only adds HfO₂ to HfO₂, which should shift nothing, yet its vacuum step lies 0.26 ± 0.05 V from that of the stack with no layer, for an unknown cause. So the zero of these shifts is unsure by about that much, and those from the blank were mostly more negative than the measured ones.", "r2SCAN": {"vacuum_step_hafnia_less_silica_eV": -0.747, "slab_gap_eV": 0.636, "highest_filled_state_shares": {"O": 0.75, "Si": 0.0, "Hf": 0.02, "Hg": 0.23}, "lowest_empty_state_shares": {"O": 0.71, "Si": 0.0, "Hf": 0.05, "Hg": 0.24}, "threshold_shift_V": -1.114, "largest_force_left_eV_per_angstrom": 0.096, "dopants": {"Hg": {"effective_coordination_number": 2.07, "oxygen_bond_angstrom": 2.043, "share_of_its_oxygens_on_Si": 0.13, "share_of_its_oxygens_on_Hf": 0.8}}, "Si_O_Si_bridges": 46, "oxygens_on_one_Si": 4, "O_O_bonds": 0}, "structure_from_the_learned_potentials": {"cell_angstrom": [10.5, 10.5, 29.0], "elements": "O O O O Si O Si O O O O O Si O O Si Si Si O Si Si O O O Si O Si O O Si O O O Si O O O O O Si Si O O Si O O O O O Si Si O O O O O O Si Si O Si O O O Si Si O O Si O O Si O Hf Hf O O O O O O O O O O O O Hf O O Hf Hf O O O Hf Hf O O Hf O Hf Hf O Hf Hf Hf Hf O O Hf O Hf O O O O O O O O O O Hf O O O O Hf Hf Hf Hf O O O O Hf O Hf O O Hf O O Hg Hg O O Hg O Hg Hg Hg O O O Hg O O Hg", "tags": "0100111100100001010001101111000100100000111011001000101111110001101011012121122222111221122212221112111211211122221211112111212221121222222121111111111111111111", "positions_angstrom": [[7.958, 3.794, 7.641], [6.323, 8.663, 9.967], [5.118, 6.359, 5.341], [9.864, 5.05, 6.09], [2.791, 9.87, 9.519], [0.834, 3.36, 9.877], [3.655, 3.325, 12.587], [6.166, 10.35, 11.911], [9.252, 0.925, 7.793], [0.346, 1.408, 5.66], [4.861, 4.153, 11.866], [6.62, 9.999, 7.655], [1.799, 3.466, 8.604], [5.679, 4.941, 7.43], [5.818, 0.955, 5.482], [10.483, 6.399, 11.904], [1.825, 1.175, 6.337], [5.806, 8.804, 11.497], [1.164, 7.209, 6.548], [4.845, 2.131, 6.033], [5.746, 4.946, 5.797], [6.425, 3.907, 9.702], [6.909, 2.423, 11.811], [1.703, 10.051, 6.343], [3.75, 2.012, 10.087], [4.248, 8.491, 11.535], [7.701, 6.577, 11.728], [7.219, 5.062, 11.979], [5.318, 7.782, 7.671], [0.31, 5.913, 7.122], [3.46, 8.271, 5.996], [3.94, 3.057, 14.144], [8.858, 8.914, 8.822], [5.643, 9.071, 8.604], [1.988, 9.736, 11.0], [2.117, 8.838, 8.421], [7.311, 4.863, 5.332], [4.976, 3.59, 5.281], [1.847, 2.175, 7.625], [2.095, 8.552, 6.823], [9.304, 7.434, 9.402], [6.441, 4.591, 15.965], [7.756, 0.674, 9.952], [9.296, 1.217, 6.163], [9.051, 6.784, 12.583], [3.324, 3.404, 9.3], [4.357, 10.012, 8.922], [9.771, 6.56, 8.148], [8.035, 6.737, 10.145], [6.4, 3.652, 8.114], [5.002, 7.804, 6.071], [8.697, 2.614, 5.587], [0.018, 7.25, 10.486], [8.28, 0.032, 5.614], [10.259, 0.184, 10.162], [0.736, 1.909, 11.91], [2.252, 4.056, 12.24], [9.01, 0.032, 9.143], [6.55, 1.094, 10.932], [1.149, 6.977, 12.804], [6.719, 10.214, 6.018], [3.318, 1.574, 5.759], [5.481, 2.404, 7.543], [3.54, 1.959, 11.703], [0.918, 3.492, 11.494], [8.514, 4.124, 6.145], [2.64, 0.984, 9.516], [6.064, 8.851, 5.393], [6.352, 3.887, 11.316], [6.655, 7.678, 12.293], [1.253, 4.799, 7.854], [0.696, 0.293, 11.485], [6.21, 2.557, 21.895], [8.799, 9.689, 19.528], [7.674, 2.554, 23.288], [1.504, 7.867, 16.302], [0.746, 3.439, 15.197], [0.956, 6.057, 21.899], [0.957, 9.561, 21.895], [0.959, 2.56, 21.905], [8.932, 9.57, 21.698], [3.72, 7.811, 23.654], [4.372, 10.161, 17.683], [7.658, 4.222, 19.818], [0.188, 10.097, 12.846], [6.527, 4.302, 23.717], [3.684, 9.571, 21.699], [0.917, 0.551, 18.329], [8.082, 3.321, 17.61], [3.719, 4.309, 23.665], [5.096, 7.805, 22.189], [7.679, 6.054, 23.287], [2.575, 1.161, 19.242], [1.282, 7.81, 23.707], [8.935, 2.558, 21.706], [5.09, 0.807, 22.187], [3.732, 6.112, 19.391], [5.032, 8.181, 15.73], [4.705, 7.832, 20.11], [10.341, 0.81, 22.19], [4.981, 0.7, 20.038], [2.9, 7.931, 12.926], [3.654, 9.532, 19.52], [6.532, 7.805, 23.713], [3.327, 8.972, 16.311], [6.183, 0.612, 18.093], [7.679, 9.558, 23.284], [3.9, 2.594, 19.554], [10.149, 0.768, 20.091], [3.218, 7.902, 18.075], [2.429, 6.057, 23.284], [6.206, 9.556, 21.899], [2.427, 2.558, 23.293], [8.966, 4.309, 23.661], [4.822, 5.674, 17.777], [1.275, 0.807, 23.716], [1.678, 9.353, 19.37], [2.85, 3.991, 18.587], [1.858, 0.237, 16.496], [10.14, 6.197, 17.887], [8.966, 0.806, 23.662], [9.805, 7.81, 20.01], [10.195, 4.283, 20.095], [6.365, 4.422, 18.235], [6.524, 0.807, 23.713], [10.03, 9.528, 17.974], [3.717, 0.81, 23.661], [1.278, 4.311, 23.719], [10.344, 7.81, 22.186], [9.028, 2.67, 19.463], [0.978, 7.674, 18.35], [10.343, 4.306, 22.193], [5.369, 2.561, 18.158], [8.934, 6.06, 21.702], [8.971, 7.811, 23.655], [3.686, 6.055, 21.701], [2.428, 9.562, 23.283], [3.684, 2.562, 21.707], [5.091, 4.303, 22.192], [7.079, 9.296, 18.597], [6.208, 6.053, 21.902], [9.04, 5.882, 19.515], [6.593, 0.883, 16.18], [7.77, 1.06, 19.306], [10.314, 7.068, 15.389], [9.476, 3.283, 16.155], [3.71, 6.439, 13.734], [10.464, 2.251, 18.052], [8.132, 5.772, 15.47], [2.965, 9.276, 14.298], [0.918, 0.156, 14.679], [4.97, 5.609, 15.002], [1.85, 3.785, 16.871], [4.913, 4.404, 20.078], [7.4, 6.271, 18.386], [10.413, 4.756, 11.772], [6.282, 7.648, 17.241], [5.302, 1.564, 9.999], [1.813, 6.354, 19.502], [5.349, 1.952, 15.094]]}, "structure_after_r2SCAN": {"cell_angstrom": [10.5, 10.5, 29.0], "elements": "O O O O Si O Si O O O O O Si O O Si Si Si O Si Si O O O Si O Si O O Si O O O Si O O O O O Si Si O O Si O O O O O Si Si O O O O O O Si Si O Si O O O Si Si O O Si O O Si O Hf Hf O O O O O O O O O O O O Hf O O Hf Hf O O O Hf Hf O O Hf O Hf Hf O Hf Hf Hf Hf O O Hf O Hf O O O O O O O O O O Hf O O O O Hf Hf Hf Hf O O O O Hf O Hf O O Hf O O Hg Hg O O Hg O Hg Hg Hg O O O Hg O O Hg", "tags": "0100111100100001010001101111000100100000111011001000101111110001101011012121122222111221122212221112111211211122221211112111212221121222222121111111111111111111", "positions_angstrom": [[7.958, 3.794, 7.641], [6.341, 8.686, 9.963], [5.118, 6.359, 5.341], [9.864, 5.05, 6.09], [2.802, 9.856, 9.528], [0.784, 3.34, 9.839], [3.59, 3.388, 12.528], [6.194, 10.353, 11.929], [9.252, 0.925, 7.793], [0.346, 1.408, 5.66], [4.838, 4.163, 11.833], [6.62, 9.999, 7.655], [1.799, 3.466, 8.604], [5.679, 4.941, 7.43], [5.818, 0.955, 5.482], [10.455, 6.405, 11.897], [1.825, 1.175, 6.337], [5.803, 8.829, 11.482], [1.164, 7.209, 6.548], [4.845, 2.131, 6.033], [5.746, 4.946, 5.797], [6.423, 3.897, 9.701], [6.896, 2.433, 11.821], [1.703, 10.051, 6.343], [3.732, 2.003, 10.103], [4.227, 8.583, 11.465], [7.67, 6.58, 11.708], [7.19, 5.07, 11.981], [5.318, 7.782, 7.671], [0.31, 5.913, 7.122], [3.46, 8.271, 5.996], [3.776, 3.221, 14.113], [8.858, 8.914, 8.822], [5.643, 9.071, 8.604], [1.966, 9.724, 11.019], [2.117, 8.838, 8.421], [7.311, 4.863, 5.332], [4.976, 3.59, 5.281], [1.847, 2.175, 7.625], [2.095, 8.552, 6.823], [9.292, 7.433, 9.395], [6.301, 4.8, 16.009], [7.753, 0.688, 9.953], [9.296, 1.217, 6.163], [9.019, 6.799, 12.561], [3.305, 3.395, 9.323], [4.357, 10.012, 8.922], [9.771, 6.56, 8.148], [8.015, 6.736, 10.13], [6.4, 3.652, 8.114], [5.002, 7.804, 6.071], [8.697, 2.614, 5.587], [-0.001, 7.255, 10.482], [8.28, 0.032, 5.614], [10.268, 0.195, 10.119], [0.707, 1.921, 11.9], [2.207, 4.109, 12.121], [8.995, 0.035, 9.133], [6.551, 1.1, 10.942], [1.115, 7.006, 12.796], [6.719, 10.214, 6.018], [3.318, 1.574, 5.759], [5.481, 2.404, 7.543], [3.507, 1.976, 11.722], [0.857, 3.504, 11.446], [8.514, 4.124, 6.145], [2.626, 0.967, 9.539], [6.064, 8.851, 5.393], [6.338, 3.888, 11.309], [6.608, 7.668, 12.275], [1.253, 4.799, 7.854], [0.667, 0.307, 11.452], [6.016, 2.683, 21.834], [8.627, 9.795, 19.463], [7.48, 2.681, 23.227], [1.307, 8.024, 16.265], [0.421, 4.208, 15.229], [0.762, 6.184, 21.837], [0.763, 9.688, 21.834], [0.765, 2.687, 21.844], [8.738, 9.697, 21.636], [3.527, 7.937, 23.593], [4.154, 10.314, 17.664], [7.497, 4.312, 19.752], [0.102, 10.096, 12.788], [6.333, 4.429, 23.656], [3.49, 9.698, 21.638], [0.703, 0.729, 18.209], [7.792, 3.308, 17.558], [3.525, 4.435, 23.604], [4.903, 7.932, 22.128], [7.485, 6.18, 23.226], [2.294, 1.467, 19.108], [1.088, 7.936, 23.646], [8.741, 2.684, 21.645], [4.897, 0.934, 22.126], [3.446, 6.254, 19.41], [4.957, 8.332, 16.003], [4.534, 7.983, 20.021], [10.147, 0.937, 22.129], [4.734, 0.869, 19.96], [2.824, 8.055, 12.819], [3.442, 9.676, 19.508], [6.338, 7.932, 23.652], [3.117, 9.11, 16.307], [5.954, 0.779, 17.96], [7.485, 9.685, 23.223], [3.689, 2.74, 19.51], [9.928, 0.873, 19.987], [2.988, 8.017, 18.062], [2.235, 6.184, 23.223], [6.012, 9.683, 21.838], [2.234, 2.685, 23.231], [8.772, 4.436, 23.6], [4.74, 6.02, 17.699], [1.081, 0.934, 23.655], [1.486, 9.564, 19.281], [2.807, 4.321, 18.459], [1.682, 0.343, 16.405], [9.853, 6.401, 17.833], [8.772, 0.933, 23.601], [9.626, 7.955, 19.952], [10.015, 4.366, 20.0], [6.187, 4.476, 18.217], [6.33, 0.934, 23.652], [9.834, 9.65, 17.903], [3.523, 0.937, 23.6], [1.084, 4.438, 23.658], [10.15, 7.936, 22.124], [8.831, 2.739, 19.402], [0.74, 7.863, 18.296], [10.149, 4.433, 22.132], [5.138, 2.696, 18.077], [8.74, 6.186, 21.64], [8.777, 7.938, 23.593], [3.492, 6.181, 21.64], [2.234, 9.688, 23.221], [3.49, 2.689, 21.646], [4.897, 4.43, 22.131], [6.903, 9.363, 18.268], [6.014, 6.18, 21.841], [8.906, 5.983, 19.522], [6.389, 0.995, 16.07], [7.529, 1.073, 19.223], [10.105, 7.332, 15.28], [9.216, 3.644, 16.145], [3.746, 6.598, 13.564], [10.22, 2.399, 17.931], [7.882, 6.136, 15.393], [2.95, 9.303, 14.287], [0.766, 0.127, 14.611], [4.915, 5.723, 14.863], [1.595, 4.275, 16.863], [4.744, 4.549, 19.981], [7.047, 6.43, 18.734], [10.354, 4.763, 11.746], [5.938, 7.669, 17.62], [5.283, 1.556, 10.029], [1.548, 6.532, 19.488], [5.161, 2.085, 15.011]]}, "run_times": ["melt and quench of 2 cells with the learned potential PET-MAD, 64 runs (160 atoms): 2,447 to 7,797 s each on 4 vCPUs (AMD EPYC, Intel Xeon).", "r²SCAN relaxation, 121 runs (160 atoms): 114 to 1,939 s each on 16 vCPUs (AMD EPYC, Intel Xeon).", "HSE06 single point, 3 runs (160 atoms): 553 to 1,151 s each on 16 vCPUs (AMD EPYC, Intel Xeon)."]}